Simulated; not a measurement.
{"formula": "BaAu3As3", "space_group": "Pm-3n", "property": "Mössbauer parameters", "of": {"nucleus": "197Au"}, "method": {"name": "r²SCAN+rVV10", "program": "dft", "known_error": "Those of linear gold(I) were 11 to 38% too small, and those of square-planar gold(III) up to 1.9 mm/s off, most of all where the measured one is near zero."}, "notes": ["Spin–orbit coupling is left out, which can move the gradients at and beside Au. In our tests it moved some heavy elements' by next to nothing, and Bi's in Bi₂Se₃ by over half.", "The line was fitted to shifts from −1.47 to +2.45 mm/s, so one outside that range may be further off."], "structure": {"cell": {"a": 7.082}, "sites": [["Ba", "2a", 0, 0, 0], ["Au", "6c", 0.25, 0, 0.5], ["As", "6d", 0.25, 0.5, 0]], "relaxed_in": "r²SCAN+rVV10", "starting_structure": "a calculated one from the Alexandria database"}, "values": {"sites": {"Au": {"isomer_shift_mm_per_s": null, "quadrupole_splitting_mm_per_s": 0.73, "Vzz_1e21_V_per_m2": 6.87, "asymmetry": 0, "Vzz_axis": "along ⟨100⟩"}}}, "ground_state": {"method": "r²SCAN+rVV10", "program": "dft", "energy_above_hull_meV_per_atom": 133, "magnetic_order": "none"}, "notes_on_the_results": {"notes": ["The parameters are for atoms at rest. Velocities are for the γ ray of 77.3 keV. The splitting has the sign of eQVzz, for the ground level's tabulated quadrupole moment Q of +547 mb (Stone, IAEA, INDC(NDS)-0833, 2021).", "At Au the isomer shift comes out as +3.47 mm/s.", "At Au, a coarser mesh of k-points changes the quadrupole splitting by 0.05 mm/s.", "By Löwdin's projections in the DFT code, Au's d orbitals hold 9.55 electrons, and dxy + dx²−y² − (dxz + dyz)/2 − dz² is +0.06, with z along the axis of Vzz. These counts move charge from anions to cations, so they compare only between sites with like neighbours, and to about 0.03 electron. A positive imbalance makes Vzz more positive, but uneven p orbitals, which aren't counted, often outweigh it.", "The isomer shift is against a source in Pt, from the density at the nucleus by a straight line that is fitted to the measured shifts of 12 sites. It misses those by nearly a fifth of their range, so the shift isn't given as a value."]}, "run_times": {"this_property": ["r²SCAN+rVV10 single point with electric field gradients (14 atoms, 9×9×9 k-mesh): 21 s on 4 vCPUs (Intel Xeon).", "r²SCAN+rVV10 single point with electric field gradients on a coarser k-mesh as a check (14 atoms, 256 k-points): 37 s on 4 vCPUs (Intel Xeon).", "r²SCAN+rVV10 single point (14 atoms, 256 k-points): 52 s on 4 vCPUs (Intel Xeon).", "Together these used 7.3 vCPU-minutes."]}}